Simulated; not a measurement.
{"property": "hyperfine couplings of a paramagnetic defect, as ESR and ENDOR would see them", "host": "cubic BN", "formula": "BN", "defect": "Mg on a site of B next to a vacancy of B", "symbol": "Mg_B–v_B", "charge": -1, "spin_S": "1/2", "method": "Every coupling is calculated by DFT, and not measured, in the plane-wave PAW program VASP 6.6.1 (a patched build), with the tensors as in Szász, Hornos, Marsman and Gali (Phys. Rev. B 88, 075202). Each is under its method's name: the screened hybrid HSE06; DD-PBE0, an unscreened hybrid with a share of 1/ε∞ = 0.224 of exact exchange (with ε∞ from r²SCAN in our DFT code); the meta-GGA r²SCAN; or the GGA PBEsol. With less exact exchange a trapped carrier tends to spread further. The cell has 216 sites, on r²SCAN's lattice from our DFT code, with the Γ point alone, a cutoff of 405 eV and the PAW files B, Mg_pv and N. The starting structure and the spin came from an earlier search over sites, shapes and spins, in r²SCAN and HSE06 in our DFT code. HSE06 relaxed it at that spin, aiming at forces under 0.05 eV/Å. Each method was then made self-consistent at that one structure and spin, from HSE06's orbitals. The contact term includes VASP's perturbative term for the core's polarisation at B and N, which VASP finds with a GGA's potential in every method. It leaves out the frozen core's polarisation at Mg. The calculation is scalar-relativistic, with no spin–orbit coupling, and so has no g shift and no orbital term. It has no vibrations either. Nuclear spins, moments and abundances are from EasySpin's table, after Stone (IAEA INDC(NDS)-0658 and 0650).", "lab_check": "For nuclei other than transition-metal guests' own, the method passed its check against 73 measured couplings of 45 centres: HSE06's median error in a coupling's size was 7%, with 65 within 30%. DD-PBE0's was 7%, r²SCAN's 10% and PBEsol's 19%. HSE06's median error in 16 measured quadrupole couplings' sizes was 8%, and 58 of 71 centres had the point group of their source's model. Signs weren't checked, and many of the measured values were read from abstracts or from others' tables. Another 8 measured centres have no finished calculation.", "known_error": "In tests in HSE06 on a few centres, the largest coupling of the atom with the most spin changed by up to 7% in a cell twice as large (5 centres, in SiC, AlN, Si₃N₄ and HfO₂), by up to 3% with a higher cutoff and finer grids (9 centres), and by under 1% when relaxed further (10). In the first two of those tests, weaker couplings changed by up to 11% and 6%. All of those were at the Γ point. For five more centres in smaller cells of InGaZnO₄, In₂O₃ and ZnO, three of them at a mean-value point, the higher cutoff and finer grids changed none by over 4%. In narrower gaps the spin reaches further, and the errors are larger: for Se⁺ in Si, in PBEsol, 512 sites on a mesh changed the nearest Si's coupling by about 20%, and a weaker one by over a factor of two. Each PAW file was tested on a few small radicals or free ions, against all-electron X2C in PySCF in the same functional, with the coupling's operator by our own code. Each isotope below has VASP's error in a for the worst test with s-like spin, and for the worst with pure p or d spin, whose a comes from polarisation alone, where there was such a test. Those errors are percentages of the all-electron HSE06 value, and a positive one lies on the side away from zero. With p or d spin, much of r²SCAN's and PBEsol's difference from HSE06 in a is this error in the core's treatment, so b and the atoms' spins compare the functionals more fairly. The field gradients weren't tested in that way. Quadrupole couplings of B, Zn, Ga, Ge and In may be somewhat off. Searching 61 defects again, with three times the random moves, found a lower state at 7 of their 183 stable charges (4%).", "definitions": "Couplings are for H = S·A·I, with the state's whole spin S, and include the sign of the isotope's magnetic moment. The isotropic part a is the contact term. The axial part b is half of the dipolar principal value of largest size, so an axial tensor has a + 2b along its axis and a − b across it. At g = 2, 28.0 MHz splits a line by 1 mT. Vzz is the electric field gradient's principal value of largest size, and η is |Vxx − Vyy|/|Vzz|. In the methods other than HSE06, b and Vzz are from the principal values whose axes lie nearest to HSE06's. An atom's spin is the net spin, in electrons, of all the space that is nearer to it than to any other atom, so a vacancy's is shared among its neighbours. The parts by angular momentum are those within its PAW sphere, which misses much of a diffuse orbital and can take in some of a neighbour's. Places are in Å from the defect's middle. They and the axes are in the Cartesian frame of the primitive cell below. A small v is a vacancy.", "notes": ["Another state, with S = 3/2, was relaxed too, and in HSE06 lies 0.06 eV above this one, which is too close to tell which is the ground state."], "structure_in_HSE06": {"in_words": "One Mg lies 0.39 Å from a 4-fold site of B, with 4 N at 1.86 to 1.97 Å. A 4-fold site of B is empty, 2.17 Å from the Mg. Of the host's other atoms, these have drawn together: N–N from 2.55 to 1.58 Å.", "atoms_as_element_x_y_z_spin": ["Mg 0.76 -0.77 -0.03 0.00", "N -0.31 0.35 -1.09 0.01", "N -1.44 1.46 -1.09 0.00", "N -1.72 -0.21 1.04 0.18", "N 0.26 1.77 1.06 0.61", "N 0.01 -2.07 1.07 0.00", "N 2.07 0.00 1.06 0.00", "N 2.00 -1.99 -0.95 0.00"]}, "spin_on_all_atoms_by_element": {"HSE06": {"B": -0.01, "Mg": 0.0, "N": 1.02}, "DD-PBE0": {"B": -0.01, "Mg": 0.0, "N": 1.01}, "r²SCAN": {"B": -0.02, "Mg": 0.0, "N": 1.02}, "PBEsol": {"B": 0.02, "Mg": 0.0, "N": 0.98}}, "isotopes": {"²⁵Mg": {"I": "5/2", "γ/2π_MHz/T": -2.608, "Q_barn": 0.199, "natural_abundance_percent": 10.0, "tests_on_radicals": {"with s-like spin": {"all_electron_a_in_HSE06_MHz": -177, "VASP's_error_percent": {"HSE06": 0, "r²SCAN": -6, "PBEsol": 0}}, "VASP's_error_in_b_in_HSE06_percent": 1}}, "¹⁴N": {"I": "1", "γ/2π_MHz/T": 3.078, "Q_barn": 0.02044, "natural_abundance_percent": 99.632, "tests_on_radicals": {"with s-like spin": {"all_electron_a_in_HSE06_MHz": 127, "VASP's_error_percent": {"HSE06": 2, "r²SCAN": 13, "PBEsol": 5}}, "with pure p spin": {"all_electron_a_in_HSE06_MHz": 26.2, "VASP's_error_percent": {"HSE06": 6, "r²SCAN": 67, "PBEsol": 22}}, "VASP's_error_in_b_in_HSE06_percent": 3}}, "¹¹B": {"I": "3/2", "γ/2π_MHz/T": 13.663, "Q_barn": 0.04059, "natural_abundance_percent": 80.1, "tests_on_radicals": {"with s-like spin": {"all_electron_a_in_HSE06_MHz": 375, "VASP's_error_percent": {"HSE06": 1, "r²SCAN": 2, "PBEsol": 4}}, "with pure p spin": {"all_electron_a_in_HSE06_MHz": -22.0, "VASP's_error_percent": {"HSE06": 99, "r²SCAN": -81, "PBEsol": 5}}, "VASP's_error_in_b_in_HSE06_percent": 2}}}, "about_the_shells": "No symmetry was imposed on the runs. The approximate point group has those of the crystal's operations that keep the nearby atoms within 0.07 Å (0.2 Å in a flexible network, if its bonds match), and the main spins and their couplings within 15%, in HSE06 or on a mesh if one was run. Spins and tensors are averaged over it, since the supercell and its k-point often have less symmetry than the defect. Where they split like nuclei by more than that, the group found is too low. A shell is the nuclei of one element that lie about as far from the defect's middle and whose principal values match within about 5% of the largest, by symmetry or by chance. Its values are their mean, and its place, neighbours and axis are those of one of them. Only the defect's own atoms, those with the most spin and the most strongly coupled are given, and none that lies nearly as close to the defect's image in the next cell. The values are for one frozen structure, whose spin can be gathered on fewer atoms than ESR finds. A real centre that hops or tunnels between like distortions shows their average, and one on another of the host's sites may differ.", "approximate_point_group": "C1", "shells": [{"nucleus": "²⁵Mg", "count": 1, "role": "the defect's own", "place_Å": "0.76 -0.77 -0.03", "from_the_nearest_atom_with_the_most_spin_Å": 2.81, "neighbours": "4 N at 1.86 to 1.97 Å", "spin_on_each_atom": {"HSE06": -0.001, "DD-PBE0": -0.001, "r²SCAN": -0.001, "PBEsol": 0.0}, "isotropic_a_MHz": {"HSE06": 0.06, "DD-PBE0": 0.04, "r²SCAN": -0.05, "PBEsol": -0.03}, "axial_b_MHz": {"HSE06": -0.12, "DD-PBE0": -0.12, "r²SCAN": -0.11, "PBEsol": -0.1}, "principal_values_in_HSE06_MHz": [0.23, -0.18, 0.12], "axis_of_b_in_HSE06": "-0.37 0.88 0.30", "quadrupole_coupling_eQVzz/h_MHz": {"HSE06": 11.4, "DD-PBE0": 11.3, "r²SCAN": 11.7, "PBEsol": 10.8}, "η_in_HSE06": 0.52}, {"nucleus": "¹⁴N", "count": 1, "role": "the one with the most spin in HSE06", "place_Å": "0.26 1.77 1.06", "neighbours": "3 B at 1.51 to 1.53 Å", "spin_on_each_atom": {"HSE06": 0.609, "DD-PBE0": 0.593, "r²SCAN": 0.54, "PBEsol": 0.444}, "spin_in_its_sphere_in_HSE06": {"s": 0.024, "p": 0.436}, "isotropic_a_MHz": {"HSE06": 45.2, "DD-PBE0": 43.1, "r²SCAN": 52.3, "PBEsol": 26.7}, "core's_part_of_a_in_HSE06_MHz": -32.3, "axial_b_MHz": {"HSE06": 32.6, "DD-PBE0": 31.8, "r²SCAN": 29.4, "PBEsol": 23.5}, "principal_values_in_HSE06_MHz": [110, 12.7, 12.6], "axis_of_b_in_HSE06": "0.59 0.61 0.53", "quadrupole_coupling_eQVzz/h_MHz": {"HSE06": 2.25, "DD-PBE0": 2.11, "r²SCAN": 1.56, "PBEsol": 0.84}, "η_in_HSE06": 0.06}, {"nucleus": "¹⁴N", "count": 1, "place_Å": "-1.72 -0.21 1.04", "from_the_nearest_atom_with_the_most_spin_Å": 2.8, "neighbours": "3 B at 1.48 to 1.51 Å", "spin_on_each_atom": {"HSE06": 0.179, "DD-PBE0": 0.19, "r²SCAN": 0.22, "PBEsol": 0.253}, "spin_in_its_sphere_in_HSE06": {"s": 0.01, "p": 0.132}, "isotropic_a_MHz": {"HSE06": 22.8, "DD-PBE0": 23.1, "r²SCAN": 28.1, "PBEsol": 23.5}, "core's_part_of_a_in_HSE06_MHz": -9.58, "axial_b_MHz": {"HSE06": 9.97, "DD-PBE0": 10.5, "r²SCAN": 12.1, "PBEsol": 13.3}, "principal_values_in_HSE06_MHz": [42.7, 12.8, 12.8], "axis_of_b_in_HSE06": "0.64 0.63 -0.44", "quadrupole_coupling_eQVzz/h_MHz": {"HSE06": -1.68, "DD-PBE0": -1.59, "r²SCAN": -1.35, "PBEsol": -0.9}, "η_in_HSE06": 0.15}, {"nucleus": "¹¹B", "count": 1, "place_Å": "-0.75 2.56 1.86", "from_the_nearest_atom_with_the_most_spin_Å": 1.51, "neighbours": "4 N at 1.51 to 1.58 Å", "spin_on_each_atom": {"HSE06": -0.007, "DD-PBE0": -0.006, "r²SCAN": -0.008, "PBEsol": -0.001}, "spin_in_its_sphere_in_HSE06": {"s": -0.004, "p": -0.012}, "isotropic_a_MHz": {"HSE06": -18.5, "DD-PBE0": -17.7, "r²SCAN": -19.5, "PBEsol": -11.2}, "core's_part_of_a_in_HSE06_MHz": 1.98, "axial_b_MHz": {"HSE06": 2.68, "DD-PBE0": 2.61, "r²SCAN": 2.29, "PBEsol": 1.9}, "principal_values_in_HSE06_MHz": [-21.6, -20.7, -13.1], "axis_of_b_in_HSE06": "0.67 -0.52 -0.52", "quadrupole_coupling_eQVzz/h_MHz": {"HSE06": -0.49, "DD-PBE0": -0.5, "r²SCAN": -0.58, "PBEsol": -0.62}, "η_in_HSE06": 0.49}, {"nucleus": "¹¹B", "count": 1, "place_Å": "1.05 2.58 0.03", "from_the_nearest_atom_with_the_most_spin_Å": 1.53, "neighbours": "4 N at 1.53 to 1.58 Å", "spin_on_each_atom": {"HSE06": -0.003, "DD-PBE0": -0.003, "r²SCAN": -0.004, "PBEsol": 0.003}, "spin_in_its_sphere_in_HSE06": {"s": -0.004, "p": -0.009}, "isotropic_a_MHz": {"HSE06": -17.1, "DD-PBE0": -16.4, "r²SCAN": -18.2, "PBEsol": -10.1}, "core's_part_of_a_in_HSE06_MHz": 1.44, "axial_b_MHz": {"HSE06": 3.0, "DD-PBE0": 2.94, "r²SCAN": 2.64, "PBEsol": 2.3}, "principal_values_in_HSE06_MHz": [-20.5, -19.7, -11.1], "axis_of_b_in_HSE06": "-0.49 -0.51 0.70", "quadrupole_coupling_eQVzz/h_MHz": {"HSE06": -0.38, "DD-PBE0": -0.38, "r²SCAN": -0.45, "PBEsol": -0.48}, "η_in_HSE06": 0.86}, {"nucleus": "¹¹B", "count": 1, "place_Å": "1.10 0.79 1.89", "from_the_nearest_atom_with_the_most_spin_Å": 1.53, "neighbours": "4 N at 1.50 to 1.58 Å", "spin_on_each_atom": {"HSE06": -0.007, "DD-PBE0": -0.006, "r²SCAN": -0.008, "PBEsol": -0.001}, "spin_in_its_sphere_in_HSE06": {"s": -0.004, "p": -0.012}, "isotropic_a_MHz": {"HSE06": -16.7, "DD-PBE0": -16.1, "r²SCAN": -17.9, "PBEsol": -10.1}, "core's_part_of_a_in_HSE06_MHz": 1.87, "axial_b_MHz": {"HSE06": 2.51, "DD-PBE0": 2.44, "r²SCAN": 2.14, "PBEsol": 1.78}, "principal_values_in_HSE06_MHz": [-19.8, -18.8, -11.7], "axis_of_b_in_HSE06": "-0.55 0.62 -0.56", "quadrupole_coupling_eQVzz/h_MHz": {"HSE06": -0.65, "DD-PBE0": -0.65, "r²SCAN": -0.67, "PBEsol": -0.64}, "η_in_HSE06": 0.21}, {"nucleus": "¹⁴N", "count": 1, "place_Å": "1.96 3.49 0.94", "from_the_nearest_atom_with_the_most_spin_Å": 2.43, "neighbours": "4 B at 1.56 to 1.58 Å", "spin_on_each_atom": {"HSE06": 0.042, "DD-PBE0": 0.042, "r²SCAN": 0.042, "PBEsol": 0.038}, "spin_in_its_sphere_in_HSE06": {"s": 0.003, "p": 0.033}, "isotropic_a_MHz": {"HSE06": 7.58, "DD-PBE0": 7.35, "r²SCAN": 7.91, "PBEsol": 5.56}, "core's_part_of_a_in_HSE06_MHz": -2.47, "axial_b_MHz": {"HSE06": 2.72, "DD-PBE0": 2.69, "r²SCAN": 2.73, "PBEsol": 2.42}, "principal_values_in_HSE06_MHz": [13.0, 4.88, 4.84], "axis_of_b_in_HSE06": "0.67 0.69 0.28", "quadrupole_coupling_eQVzz/h_MHz": {"HSE06": 0.21, "DD-PBE0": 0.2, "r²SCAN": 0.17, "PBEsol": 0.12}, "η_in_HSE06": 0.17}, {"nucleus": "¹⁴N", "count": 1, "place_Å": "0.15 3.49 2.76", "from_the_nearest_atom_with_the_most_spin_Å": 2.42, "neighbours": "4 B at 1.55 to 1.58 Å", "spin_on_each_atom": {"HSE06": 0.038, "DD-PBE0": 0.037, "r²SCAN": 0.037, "PBEsol": 0.033}, "spin_in_its_sphere_in_HSE06": {"s": 0.003, "p": 0.029}, "isotropic_a_MHz": {"HSE06": 6.83, "DD-PBE0": 6.62, "r²SCAN": 6.98, "PBEsol": 4.97}, "core's_part_of_a_in_HSE06_MHz": -2.22, "axial_b_MHz": {"HSE06": 2.45, "DD-PBE0": 2.41, "r²SCAN": 2.4, "PBEsol": 2.09}, "principal_values_in_HSE06_MHz": [11.7, 4.42, 4.35], "axis_of_b_in_HSE06": "0.32 0.68 0.66", "quadrupole_coupling_eQVzz/h_MHz": {"HSE06": 0.18, "DD-PBE0": 0.17, "r²SCAN": 0.14, "PBEsol": 0.12}, "η_in_HSE06": 0.2}], "agreement_between_methods": {"about": "Each is against HSE06. The overlap is 1 − Σ|s − s′|/Σ(|s| + |s′|) over all atoms, and is 1 where their spins are the same. The counts and the mean are over the shells above that have a principal value of 5 MHz or more in HSE06, and the mean is of the changes' sizes, in the principal value whose axis lies nearest to that of HSE06's largest. DD-PBE0 has nearly HSE06's share of exact exchange in this host, so their agreement is little test.", "DD-PBE0": {"overlap_of_the_atoms'_spins": 0.98, "shells_with_the_same_sign_of_a": "7 of 7", "same_strongest_shell": true, "mean_change_in_the_largest_principal_value_percent": 3}, "r²SCAN": {"overlap_of_the_atoms'_spins": 0.93, "shells_with_the_same_sign_of_a": "7 of 7", "same_strongest_shell": true, "mean_change_in_the_largest_principal_value_percent": 5}, "PBEsol": {"overlap_of_the_atoms'_spins": 0.83, "shells_with_the_same_sign_of_a": "7 of 7", "same_strongest_shell": true, "mean_change_in_the_largest_principal_value_percent": 29}}, "host_crystal": {"space_group": "F-43m", "primitive_cell_Å": ["1.8049 -1.8049 0.0000", "-1.8049 0.0000 -1.8049", "1.8049 1.8049 0.0000"], "supercell_matrix": [[-3, 0, 3], [-3, 0, -3], [-3, -6, -3]], "nearest_image_Å": 10.8}, "run_times": ["a rough start in PBEsol or PBEsol+U, an HSE06 relaxation, and the couplings in HSE06 and then in the three other methods, in VASP (215 atoms): 1,799 s on 16 vCPUs (Intel Xeon).", "a rough start in PBEsol or PBEsol+U and an HSE06 relaxation of the other state, in VASP (215 atoms): 737 s on 16 vCPUs (Intel Xeon)."]}